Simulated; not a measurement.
{"formula": "V2CoPd6", "space_group": "Fmmm", "property": "plasma frequency and Fermi velocity", "method": {"name": "r²SCAN", "program": "The DFT code and BoltzTraP2 26.3.1", "known_error": "In our tests on 28 metals, its plasma frequencies missed the measured ones by 13% in the median and were mostly too high, most of all in the magnets Fe and FeSn, at 1.7 and 2.6 times the measured."}, "notes": ["BoltzTraP2 interpolated the bands from 1781 irreducible k-points. The sums over the Fermi surface are at 300 K, without spin–orbit coupling. The plasma frequency is Drude's, unscreened. All electrons are taken to have one mean free path λ, which isn't calculated. Correlations that make electrons heavier are left out.", "These are the figures of the magnetic order that is given, and can change much with that order.", "The remaining notes are on the crystal's structure and ground state.", "r²SCAN puts the magnetic metals Cr, Fe and Co too low in energy beside many of their compounds, so one that has been made can seem unstable, most of all where that element is among its competing phases.", "r²SCAN can give a metal moments that are too large, or that the real one lacks, and can choose the wrong order."], "caution": "The crystal's structure or ground state is in some doubt; see the notes after the results.", "structure": {"cell": {"a": 3.885, "b": 11.287, "c": 11.687}, "sites": [["V", "8i", 0, 0, 0.3405], ["Co", "4a", 0, 0, 0], ["Pd", "8h", 0, 0.3406, 0], ["Pd", "16m", 0, 0.1565, 0.1674]], "relaxed_in": "r²SCAN", "starting_structure": "a calculated one from the Alexandria database"}, "values": {"plasma_frequency_eV": 4.4, "rms_fermi_velocity_1e5_m_per_s": 3.91, "resistivity_times_mean_free_path_1e-16_ohm_m2": 11.5, "lowest_plasma_frequency_eV": 3.73, "highest_plasma_frequency_eV": 4.84, "resistivity_times_mean_free_path_along_best_axis_1e-16_ohm_m2": 9.68, "resistivity_times_mean_free_path_along_worst_axis_1e-16_ohm_m2": 15.3, "spin_polarisation_of_current_percent": -10}, "ground_state": {"method": "r²SCAN", "program": "dft", "energy_above_hull_meV_per_atom": 23, "magnetic_order": "ferrimagnetic", "kind_of_order_is_decided_in_this_method": false}, "notes_on_the_results": {"notes": ["The plasma frequency is 4.84 eV along a, 4.56 along c and 3.73 along b, with a root mean square of 4.40.", "The resistivity times λ is 9.68 × 10⁻¹⁶ Ω m² along a, 10.9 along c and 15.3 along b, with a harmonic mean of 11.5.", "The mean plasma frequency is 2.96 eV for the majority spin and 3.26 eV for the minority spin, which add in squares. In these sums the two spins have 0.55 and 0.14 states per eV and atom, with root-mean-square velocities of 2.95 and 6.39 × 10⁵ m/s. With one relaxation time, the current's spin polarisation is 10%, in favour of the minority spin.", "The remaining notes are on the crystal's structure and ground state.", "The magnetic order is undecided, since the lowest states are too close to rank with confidence."]}, "run_times": {"this_property": ["r²SCAN single point with band energies, 11 runs (9 atoms, 648 k-points, spin-polarised): from 16 s (bands at 445 k-points) to 52 s (bands at 259 k-points) on 16 vCPUs (AMD EPYC), summing to 5.4 min.", "BoltzTraP2, band interpolation and Boltzmann transport, 4 runs (9 atoms, 17 bands): from 14 s (259 irreducible k-points) to 31 s (1,781 irreducible k-points) on 4 vCPUs (AMD EPYC), summing to 82 s.", "Together these used 92 vCPU-minutes."]}}